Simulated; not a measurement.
{"formula": "Li2Pb2US6", "space_group": "C2/m", "property": "Bader charges", "method": {"name": "r²SCAN+rVV10, with Bader's analysis of the density", "program": "our DFT code", "known_error": "In our tests on over 100 crystals, our DFT code's and VASP's mean charges of an element differed by 0.01 e in the median, and by about 0.3 e at most, in perchlorates, where our DFT code's match a calculation with all the electrons."}, "notes": ["A Bader charge is not an oxidation state: in a salt it's usually smaller, and in an alloy it also counts how the atoms share the space.", "Our own script averages the atoms' charges, and gives any maximum of the density on a bond between two like atoms of a non-metal or metalloid to those atoms.", "The values leave out spin–orbit coupling.", "The remaining notes are on the crystal's structure and ground state.", "Without spin–orbit coupling, the gap in r²SCAN+rVV10 of a compound of Pb, Bi or Po can be far wider than the real one, as it is in PbTe and Bi₂Te₃.", "With spin–orbit coupling a gap in r²SCAN+rVV10 is usually too narrow, so it needn't be nearer the real one than the gap without."], "structure": {"cell": {"a": 7.223, "b": 12.135, "c": 6.373, "beta": 107.47}, "sites": [["Li", "4g", 0, 0.1388, 0], ["Pb", "4h", 0, 0.3299, 0.5], ["U", "2c", 0, 0, 0.5], ["S", "4i", 0.2163, 0, 0.2546], ["S", "8j", 0.2109, 0.1516, 0.7441]], "relaxed_in": "r²SCAN+rVV10", "starting_structure": "a calculated one from the Alexandria database"}, "values": {"mean_charges_e": {"Li": 0.9, "Pb": 1.1, "U": 2.16, "S": -1.03}, "mean_basin_volumes_Å3": {"Li": 4.0, "Pb": 24.4, "U": 17.3, "S": 31.8}}, "ground_state": {"method": "r²SCAN+rVV10", "program": "our DFT code", "energy_above_hull_meV_per_atom": 60, "magnetic_order": "none"}, "run_times": {"this_property": ["Our DFT code, r²SCAN+rVV10 single point with Bader charges (11 atoms, 135 k-points): 43 s on 16 vCPUs (Intel Xeon)."]}}